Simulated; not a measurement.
{"step": "CH3CHCHC* → CH2CHCHC* + H*", "face": "TiSi(210)", "about": "Part of a network of reactions for the thermal atomic layer deposition of TiSi on itself. The slab was cut from the crystal at rev-vdW-DF2's lattice (a = 6.520, b = 3.632, c = 4.994 Å), and is 8.2 Å thick, with its lowest 56% of atoms held and Si outermost. In rev-vdW-DF2 it had the lowest surface energy of 38 endings of 9 low-index faces that aren't polar, each in its smallest cell, at chemical potentials midway between those of the film's equilibria with its two neighbouring solids. In rev-vdW-DF2's tests of this slab with Cl, CO and an adatom, a finer k-mesh than the energies' moved an energy of adsorption by up to 0.005 eV (0.3%), a wider cell (where the site was the same) by 0.006 eV (0.4%), and more held layers by 0.03 eV (1.6%), where the percentages are of those energies' mean size.", "method": "Plane-wave PAW DFT in our DFT code. rev-vdW-DF2 made the structures and vibrations, from starts that learned potentials proposed, and r²SCAN+rVV10, optB88-vdW and RPBE are single points on those structures. optB88-vdW is close kin to rev-vdW-DF2, so their agreement shows little, and RPBE has no dispersion, so it binds large fragments too weakly. A star marks what is adsorbed. Each fragment is alone in its cell on a clean face, where a film that grows is crowded and rough. Energies are electronic, with no zero-point energy unless they say so. The slab is Ti32Si32, with its lowest 36 atoms held, in a cell of 0.97 nm² by 25 Å, with a dipole correction. Its k-mesh is 2×2 shifted for structures and 3×3 shifted for energies, which are extrapolated from a Gaussian smearing of 0.2 eV. Each energy had a search for lower electronic states. rev-vdW-DF2's also tested for a magnet, and the other methods have spin only where it found one. Wavenumbers are with the slab held still, so by the reduced mass the stretch of a bond to one of its atoms is too low, by up to about half where that atom is much the lighter. Reactants and products are each at their lowest found, and apart, from runs that aren't among those timed here. Atoms count as bonded within 1.22 times the sum of their covalent radii plus 0.1 Å, and hollows of different stacking aren't told apart.", "search": "The learned potential PET-MAD began 18 scans and 40 guesses with the bonds half made, and refined the lowest, which it also tried at 24 other places. Another learned potential climbed from 32 copies of the lowest tops. DFT tried 2 of the lowest paths, and a lower one may exist. Moves between sites and conformers are taken to be faster than the step. One calculator jumped between all these structures, which is the likely cause of any warning on its trajectory's energy.", "known_errors": ["Against 15 barriers of small molecules on Ru, Rh, Ir and NiAl, derived from measurements (three are those of functionals that match molecular beams, one of them RPBE), the mean absolute error was 0.41 eV (46% of the mean size) in rev-vdW-DF2, 0.50 (55%) in r²SCAN+rVV10, 0.35 (39%) in optB88-vdW and 0.16 (18%) in RPBE. On average rev-vdW-DF2 put the 7 from the gas 0.56 eV (77%) too low, the 5 splittings on the surface 0.29 eV (31%) too low and the 3 recombinations 0.28 eV (22%) too high. In rev-vdW-DF2, 29 differences between them of over 0.2 eV (0.87 on average) were 58% off, and 86% had the right sign. So rev-vdW-DF2 missed our pass mark (0.2 eV and 25%, with differences under 50% off and 85% right in sign). RPBE met it. Trends between faces are barely tested. No measured case had a halogen, a precursor or a large ligand, or was on Mo or a silicide.", "A random 162 steps were searched again on PET-MAD alone, about three times as hard and from another seed. In rev-vdW-DF2 its top was over 0.1 eV lower (about 14% of a typical barrier) in 24, and that much higher in 11. Only 10 of the lower ones were converged saddles that lead to the products, and those were at most 0.5 eV lower.", "As a test of the program alone, VASP made r²SCAN+rVV10 single points on the same structures for 1099 steps of smaller fragments without spin. Its barriers differed from our DFT code's by a mean 0.004 eV (0.6% of their mean size), and by at most 0.03."], "outcome": "The top is a saddle that was converged on DFT's forces, with a negative curvature along its mode. DFT relaxations from its two sides gave the structures before and after it. Those could stop at 0.05 eV/Å, so either may be a shelf and no true minimum.", "top_above_the_reactants_eV": {"rev-vdW-DF2": 0.94, "r²SCAN+rVV10": 1.04, "optB88-vdW": 1.01, "RPBE": 1.22, "range": "0.28 eV, 27% of their mean size (0.10 eV without RPBE)"}, "reaction_energy_eV": {"rev-vdW-DF2": 0.39, "r²SCAN+rVV10": 0.46, "optB88-vdW": 0.43, "RPBE": 0.69, "range": "0.30 eV, 61% of their mean size (0.07 eV without RPBE)", "signs": "agree"}, "rates": {"about": "By transition-state theory, at kT/h over the highest in free energy of the top and the two sides, with no tunnelling, diffusion or count of equivalent paths. Where two fragments meet, a constant is per site, and is to be multiplied by both coverages. The adsorbate's atoms vibrate harmonically on a rigid slab, with imaginary modes and those under 50 cm⁻¹ raised to that, which understates the entropy of what is loosely bound.", "°C": [200, 300, 400], "forward": {"rev-vdW-DF2_zero_point_change_to_the_top_eV": -0.15, "rev-vdW-DF2_prefactor_over_the_top_at_300_°C_per_s": "1.7e+12", "log10_rate_constant_per_s": {"rev-vdW-DF2": [3.8, 5.3, 6.3], "r²SCAN+rVV10": [2.7, 4.4, 5.6], "optB88-vdW": [3.1, 4.7, 5.9], "RPBE": [0.8, 2.8, 4.3], "range": [3.0, 2.5, 2.0], "range_without_RPBE": [1.1, 0.9, 0.7]}}, "backward": {"rev-vdW-DF2_zero_point_change_to_the_top_eV": -0.01, "rev-vdW-DF2_prefactor_over_the_top_at_300_°C_per_s": "1.1e+13", "log10_rate_constant_per_s": {"rev-vdW-DF2": [7.3, 8.3, 9.0], "r²SCAN+rVV10": [7.0, 8.1, 8.8], "optB88-vdW": [7.0, 8.1, 8.9], "RPBE": [7.5, 8.5, 9.2], "range": [0.5, 0.4, 0.4], "range_without_RPBE": [0.3, 0.2, 0.2]}}}, "in_rev-vdW-DF2": {"apart": {"CH3CHCHC*": "C to 1 Si and 2 Ti; C to 1 Ti (×2)", "CH2CHCHC*": "C to 1 Si and 2 Ti; C to 1 Ti (×3)", "H*": "H to 1 Si and 2 Ti"}, "along_the_path": {"before": {"eV_against_the_top_on_the_structures_mesh": -0.75, "parting_C6–H9_Å": 1.1, "bonded": "C to 1 Si and 2 Ti; C to 1 Ti (×2)"}, "top": {"eV_against_the_top_on_the_structures_mesh": 0.0, "parting_C6–H9_Å": 1.76, "bonded": "C to 1 Si and 2 Ti; C to 1 Ti (×3); H to 2 Ti"}, "after": {"eV_against_the_top_on_the_structures_mesh": -0.03, "parting_C6–H9_Å": 2.12, "bonded": "C to 1 Si and 2 Ti; C to 1 Ti (×3); H to 1 Si and 2 Ti"}}, "at_the_top": {"bonds_to_the_slab_Å": {"C1–Si(s)": [1.85], "C1–Ti(s)": [2.11, 2.22], "C2–Ti(s)": [2.33], "C4–Ti(s)": [2.38], "C6–Ti(s)": [2.52], "H9–Ti(s)": [1.87, 2.01]}, "own_bonds_Å": {"C1–C2": 1.42, "C2–H3": 1.1, "C2–C4": 1.41, "C4–H5": 1.09, "C4–C6": 1.41, "C6–H7": 1.09, "C6–H8": 1.09}, "bader_charge_e": -1.88, "bader_charges_e": {"C1": -1.33, "C2": -0.1, "H3": 0.03, "C4": -0.12, "H5": 0.04, "C6": -0.14, "H7": 0.04, "H8": 0.04, "H9": -0.35}, "work_function_eV": {"clean": 4.59, "with_it": 4.3}, "d_band_centre_of_the_bonded_atoms_when_clean_eV": 1.07, "largest_move_of_a_slab_atom_Å": 0.31, "wavenumbers_cm-1": "572i 118 175 227 265 352 398 436 470 524 677 781 856 898 975 1027 1064 1182 1234 1338 1367 1401 1463 3014 3020 3063 3109", "structure_Å": "C1 0.00 0.00 0.83; C2 -0.93 -0.58 1.73; H3 -0.87 -1.65 1.95; C4 -2.06 0.11 2.24; H5 -2.88 -0.47 2.66; C6 -2.18 1.51 2.12; H7 -1.29 2.13 2.25; H8 -3.12 1.98 2.42; H9 -2.20 2.14 0.47; Ti(s) 0.95 -0.98 -0.78; Ti(s) -1.96 0.38 -0.12; Si(s) 0.33 1.67 0.11; Ti(s) -1.38 3.44 -0.82"}}, "run_times": ["a search for a fragment's poses with the learned potential PET-MAD (73 atoms): 357 s on 16 vCPUs (AMD EPYC).", "a search for a step's saddles with the learned potential PET-MAD (73 atoms): 957 s on 16 vCPUs (AMD EPYC).", "rev-vdW-DF2 search for a saddle and its ends in our DFT code, with the learned potential PET-MAD choosing the steps (73 atoms): 334 s on 16 vCPUs (AMD EPYC).", "rev-vdW-DF2 relaxation of a slab in our DFT code (64 atoms): 52 s on 16 vCPUs (Intel Xeon).", "rev-vdW-DF2 single point on a slab in our DFT code, with a search for lower electronic states, 3 runs (64 to 73 atoms): 60 to 227 s each on 16 vCPUs (AMD EPYC, Intel Xeon).", "r²SCAN+rVV10 single point on a slab in our DFT code, with a search for lower electronic states, 2 runs (64 to 73 atoms): 179 to 346 s each on 16 vCPUs (AMD EPYC, Intel Xeon).", "optB88-vdW single point on a slab in our DFT code, with a search for lower electronic states, 2 runs (64 to 73 atoms): 34 to 72 s each on 16 vCPUs (AMD EPYC, Intel Xeon).", "RPBE single point on a slab in our DFT code, with a search for lower electronic states, 2 runs (64 to 73 atoms): 23 to 32 s each on 16 vCPUs (AMD EPYC, Intel Xeon).", "searches for saddles and their ends with a learned potential, and not DFT (73 atoms): 29 s on one shared H100.", "rev-vdW-DF2 force constants of an adsorbate by finite differences in our DFT code, 2 runs (73 atoms): 188 to 352 s each on 16 vCPUs (AMD EPYC, Intel Xeon)."]}